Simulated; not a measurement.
{"material": "amorphous SiO₂/largely crystalline HfO₂ with an oxide layer of 75% Pr and 25% Sc", "family": "dipole layers between amorphous silica and largely crystalline hafnia", "design": {"dopant": "Pr", "codopant": "Sc", "share": 25}, "added_cations_1e14_per_cm2": {"Pr": 5.44, "Sc": 1.81}, "method": "Learned potentials made this structure. NEP89 quenched the two films, and PET-MAD relaxed them, and then, with every mass set to 25 u, melted the middle of the stack at 5000 K, held it at 3200 K for 4.5 ps, cooled it to 1400 K in 9 ps and then to 100 K, and relaxed it. r²SCAN in our DFT code at 500 eV (PAW, Γ point, dipole correction) then relaxed it for up to 12 steps, towards 0.12 eV/Å. Atoms tagged 0 stayed where the potentials put them, and those tagged 2 moved as one body. The undoped stacks' and crystalline oxides' values were calculated beforehand in our DFT code, with the same PAW files. A threshold shift is the vacuum step of a blank, which is the same stack with a layer of HfO₂, less this stack's. The learned potential is poor for open 4f shells, so it melted La in place of Pr, and only the DFT relaxation tells the two apart. There Pr is trivalent, with its 4f electrons held in the core, so their levels are left out of the gap.", "check_against_measurements": "This method missed its check: for six elements, differences between mean shifts were 0.32 V off, where 0.25 was allowed and predicting no change gives 0.44. That supports a large change's direction, and not its size. The other quantities are unchecked. No measured shift was compared for Pr. Measured with Sc alone, in other stacks: −0.05 V for a whole film of its oxide, with fixed charge taken out (Adachi et al., ECS Transactions 11(4), 157, 2007).", "limits": "There is no silicon channel, gate metal or fixed charge, and the layer was put at the interface by hand. The potentials have no explicit long-range electrostatics. PET-MAD's energies favour large dipoles more than r²SCAN's do, so it probably exaggerates differences between layers. The slab's free faces can set its gap. The melt's height is fixed by an assumed volume for each oxide, which the added thickness mostly repeats.", "note": "This is one small glass. Its step scatters from glass to glass by 0.6 to 1.2 V, depending on the layer, so only the mean of many is a prediction. A state's shares are as our DFT code divides it among the atoms, and another division would give other shares.", "caution": "Some of these results are doubtful; see the notes after them.", "zero_of_the_shifts": "The blank only adds HfO₂ to HfO₂, which should shift nothing, yet its vacuum step lies 0.26 ± 0.05 V from that of the stack with no layer, for an unknown cause. So the zero of these shifts is unsure by about that much, and those from the blank were mostly more negative than the measured ones.", "threshold_shift_of_all_cells_V": {"mean": -0.651, "standard_error": 0.072, "cells": 128, "mean_from_the_stack_with_no_layer": -0.387}, "r2SCAN": {"vacuum_step_hafnia_less_silica_eV": -0.803, "slab_gap_eV": 3.843, "highest_filled_state_shares": {"Si": 0.0, "O": 0.95, "Hf": 0.03, "Pr": 0.01, "Sc": 0.0}, "lowest_empty_state_shares": {"Si": 0.02, "O": 0.34, "Hf": 0.02, "Pr": 0.53, "Sc": 0.09}, "threshold_shift_V": -1.338, "largest_force_left_eV_per_angstrom": 0.67, "dopants": {"Pr": {"effective_coordination_number": 5.7, "oxygen_bond_angstrom": 2.408, "share_of_its_oxygens_on_Si": 0.66, "share_of_its_oxygens_on_Hf": 0.52}, "Sc": {"effective_coordination_number": 5.61, "oxygen_bond_angstrom": 2.139, "share_of_its_oxygens_on_Si": 0.38, "share_of_its_oxygens_on_Hf": 0.62}}, "Si_O_Si_bridges": 38, "oxygens_on_one_Si": 20, "O_O_bonds": 0}, "structure_from_the_learned_potentials": {"cell_angstrom": [10.5, 10.5, 29.0], "elements": "Si Si O O O Si O Si Si O O Si O O Si O O O O O O Si O O Si Si Si Si O O O Si O O O O Si O Si O O O O O Si O O O Si O O Si O Si O O Si O O O Si O Si O O O O O Si O Si O Hf O Hf O O O O O O O O O Hf Hf Hf Hf O O O O O O O Hf Hf Hf O O O O O Hf Hf O O O O Hf O Hf O O O Hf O Hf Hf O Hf O O Hf O O O O Hf Hf Hf O Hf O O O O O Hf O Hf O O O Pr O Pr O O Pr O O Sc O O O O Pr Sc O Pr O O Pr", "tags": "11010011101110000100101101000010011000100000001101111100010111110011101111111111112121212122211211222122222122221212212212121221212111212111122211111111111111111111", "positions_angstrom": [[0.432, 8.372, 15.41], [5.748, 7.551, 9.353], [6.332, 1.3, 5.082], [5.01, 2.1, 15.82], [5.314, 8.679, 8.289], [4.929, 1.329, 5.935], [4.802, 3.76, 13.002], [7.637, 3.942, 10.45], [3.106, 0.316, 10.961], [9.841, 3.925, 6.809], [8.747, 4.505, 11.519], [8.436, 1.258, 11.269], [1.884, 4.832, 12.811], [1.359, 10.039, 5.328], [8.41, 9.022, 7.276], [3.289, 8.158, 5.508], [5.456, 6.79, 6.305], [7.347, 2.344, 10.749], [3.045, 9.826, 7.521], [9.927, 9.384, 6.847], [4.497, 6.695, 9.812], [8.284, 3.799, 7.27], [4.094, 6.038, 12.123], [1.089, 2.774, 11.496], [10.483, 0.13, 5.973], [2.1, 8.497, 13.03], [7.74, 1.018, 5.856], [6.879, 6.454, 6.999], [4.402, 2.863, 6.015], [0.426, 1.409, 6.844], [1.835, 0.789, 10.053], [3.821, 6.833, 6.288], [3.861, 0.31, 5.245], [9.851, 2.764, 15.779], [0.318, 6.78, 14.999], [8.003, 7.577, 6.671], [0.567, 2.962, 7.235], [3.082, 6.84, 7.766], [0.712, 1.971, 10.149], [7.867, 2.301, 6.842], [8.279, 9.181, 8.868], [9.19, 0.723, 5.102], [6.716, 6.516, 8.619], [3.444, 5.372, 5.661], [4.472, 10.071, 8.294], [1.948, 3.514, 6.66], [8.708, 1.658, 12.811], [4.222, 10.332, 9.873], [2.856, 9.693, 5.891], [7.793, 8.178, 13.978], [6.176, 4.623, 10.828], [3.441, 5.805, 8.966], [7.759, 10.3, 11.197], [8.3, 2.435, 16.202], [8.104, 3.951, 8.862], [0.556, 2.949, 8.853], [3.469, 4.04, 6.611], [2.765, 9.578, 11.994], [7.447, 10.14, 6.638], [1.808, 8.482, 16.31], [4.131, 1.384, 16.92], [3.731, 1.456, 11.891], [2.486, 5.897, 11.76], [1.64, 7.268, 12.021], [3.98, 4.497, 8.116], [5.157, 0.792, 7.469], [2.388, 5.45, 10.163], [9.763, 1.259, 10.354], [5.445, 5.058, 12.25], [7.414, 4.981, 6.574], [8.028, 8.902, 10.437], [9.088, 7.967, 11.14], [9.534, 4.04, 18.705], [2.456, 5.44, 20.058], [7.688, 1.232, 19.72], [7.902, 1.018, 15.566], [9.596, 9.023, 16.098], [6.129, 8.746, 16.416], [9.425, 0.145, 20.051], [6.504, 8.194, 10.642], [0.677, 5.152, 18.25], [5.984, 0.07, 20.049], [2.433, 9.624, 23.91], [9.438, 7.945, 20.285], [2.431, 2.94, 22.384], [2.412, 4.061, 18.615], [5.93, 8.189, 22.39], [9.406, 9.146, 18.606], [4.181, 6.786, 21.904], [6.019, 2.62, 20.016], [9.433, 9.62, 23.915], [7.681, 9.308, 22.097], [2.43, 1.564, 23.857], [7.742, 7.852, 18.34], [5.955, 7.913, 20.214], [4.183, 0.275, 23.482], [2.216, 9.064, 18.398], [1.295, 2.249, 16.154], [2.432, 6.814, 23.86], [0.682, 9.307, 22.094], [0.684, 6.787, 21.903], [2.591, 0.178, 19.675], [0.681, 4.058, 22.092], [5.931, 2.941, 22.384], [7.682, 0.273, 23.483], [2.429, 4.372, 23.911], [7.68, 6.788, 21.904], [2.288, 8.009, 20.199], [4.18, 1.536, 21.9], [7.682, 5.524, 23.483], [0.684, 1.536, 21.899], [9.432, 2.94, 22.384], [9.409, 2.661, 20.198], [5.933, 4.369, 23.913], [8.145, 2.502, 17.854], [4.181, 5.524, 23.485], [7.683, 1.536, 21.9], [7.582, 9.521, 15.466], [0.682, 5.523, 23.482], [9.432, 6.811, 23.857], [0.744, 1.221, 19.764], [4.182, 4.058, 22.096], [2.438, 2.686, 20.244], [9.432, 8.19, 22.388], [9.45, 5.386, 20.182], [4.185, 9.31, 22.093], [9.432, 1.56, 23.853], [0.748, 2.597, 18.221], [2.433, 8.19, 22.387], [5.999, 9.079, 18.458], [0.682, 0.275, 23.48], [7.984, 5.135, 18.137], [7.623, 6.476, 19.782], [2.183, 3.932, 16.367], [5.931, 9.618, 23.918], [0.549, 7.834, 18.339], [9.432, 4.37, 23.911], [2.682, 0.847, 16.475], [4.347, 1.294, 19.832], [0.814, 9.042, 13.894], [0.689, 6.546, 19.867], [5.933, 1.558, 23.852], [7.682, 4.058, 22.094], [5.929, 6.809, 23.859], [5.944, 4.125, 17.785], [1.541, 2.342, 14.153], [5.504, 8.247, 13.167], [3.258, 7.89, 13.995], [6.154, 10.206, 14.033], [6.254, 1.951, 13.877], [5.86, 5.463, 19.618], [4.072, 8.177, 18.271], [2.812, 2.96, 12.761], [6.496, 6.012, 13.025], [3.924, 2.554, 18.138], [0.566, 10.39, 18.192], [3.801, 5.393, 17.798], [10.12, 3.362, 13.272], [4.178, 6.65, 19.746], [7.728, 10.35, 18.138], [2.559, 6.273, 15.881], [4.789, 0.289, 17.903], [7.382, 3.53, 15.455], [9.006, 6.712, 12.939]]}, "structure_after_r2SCAN": {"cell_angstrom": [10.5, 10.5, 29.0], "elements": "Si Si O O O Si O Si Si O O Si O O Si O O O O O O Si O O Si Si Si Si O O O Si O O O O Si O Si O O O O O Si O O O Si O O Si O Si O O Si O O O Si O Si O O O O O Si O Si O Hf O Hf O O O O O O O O O Hf Hf Hf Hf O O O O O O O Hf Hf Hf O O O O O Hf Hf O O O O Hf O Hf O O O Hf O Hf Hf O Hf O O Hf O O O O Hf Hf Hf O Hf O O O O O Hf O Hf O O O Pr O Pr O O Pr O O Sc O O O O Pr Sc O Pr O O Pr", "tags": "11010011101110000100101101000010011000100000001101111100010111110011101111111111112121212122211211222122222122221212212212121221212111212111122211111111111111111111", "positions_angstrom": [[0.184, 8.35, 14.943], [5.75, 7.557, 9.361], [6.332, 1.3, 5.082], [4.308, 2.028, 14.845], [5.314, 8.679, 8.289], [4.929, 1.329, 5.935], [4.726, 3.744, 12.82], [7.586, 3.907, 10.405], [3.12, 0.301, 10.92], [9.841, 3.925, 6.809], [8.693, 4.459, 11.462], [8.477, 1.269, 11.211], [1.972, 4.797, 12.966], [1.359, 10.039, 5.328], [8.41, 9.022, 7.276], [3.289, 8.158, 5.508], [5.456, 6.79, 6.305], [7.293, 2.305, 10.711], [3.045, 9.826, 7.521], [9.927, 9.384, 6.847], [4.487, 6.704, 9.798], [8.284, 3.799, 7.27], [4.069, 6.049, 12.069], [1.223, 2.847, 11.464], [10.483, 0.13, 5.973], [1.942, 8.406, 12.732], [7.74, 1.018, 5.856], [6.879, 6.454, 6.999], [4.402, 2.863, 6.015], [0.426, 1.409, 6.844], [1.874, 0.819, 10.013], [3.821, 6.833, 6.288], [3.861, 0.31, 5.245], [9.573, 2.92, 15.475], [-0.102, 6.759, 14.585], [8.003, 7.577, 6.671], [0.567, 2.962, 7.235], [3.082, 6.84, 7.766], [0.788, 2.019, 10.158], [7.867, 2.301, 6.842], [8.279, 9.181, 8.868], [9.19, 0.723, 5.102], [6.716, 6.516, 8.619], [3.444, 5.372, 5.661], [4.472, 10.071, 8.294], [1.948, 3.514, 6.66], [8.692, 1.744, 12.728], [4.268, 10.375, 9.857], [2.856, 9.693, 5.891], [7.688, 8.246, 13.718], [6.142, 4.618, 10.742], [3.443, 5.794, 8.965], [7.849, 10.301, 11.169], [8.003, 2.556, 15.772], [8.104, 3.951, 8.862], [0.556, 2.949, 8.853], [3.469, 4.04, 6.611], [2.721, 9.484, 11.798], [7.447, 10.14, 6.638], [1.562, 8.388, 15.8], [3.897, 1.412, 16.239], [3.736, 1.384, 11.924], [2.48, 5.769, 11.734], [1.561, 7.115, 11.78], [3.98, 4.497, 8.116], [5.157, 0.792, 7.469], [2.433, 5.295, 10.15], [9.82, 1.333, 10.35], [5.389, 5.048, 12.153], [7.414, 4.981, 6.574], [8.031, 8.885, 10.433], [9.13, 7.913, 11.003], [9.372, 4.204, 18.091], [2.303, 5.558, 19.389], [7.499, 1.35, 19.133], [7.668, 1.142, 15.118], [9.443, 9.145, 15.642], [5.864, 8.701, 15.792], [9.259, 0.262, 19.444], [6.504, 8.192, 10.652], [0.548, 5.337, 17.541], [5.792, 0.192, 19.439], [2.274, 9.756, 23.282], [9.209, 8.057, 19.67], [2.272, 3.072, 21.756], [2.241, 4.122, 17.973], [5.772, 8.321, 21.762], [9.215, 9.286, 18.013], [4.023, 6.918, 21.276], [5.808, 2.758, 19.388], [9.274, 9.752, 23.286], [7.522, 9.44, 21.469], [2.272, 1.696, 23.229], [7.589, 7.996, 17.686], [5.815, 8.068, 19.591], [4.025, 0.407, 22.854], [2.075, 9.257, 17.676], [0.877, 1.857, 15.916], [2.273, 6.947, 23.231], [0.523, 9.44, 21.466], [0.526, 6.919, 21.275], [2.384, 0.33, 18.999], [0.522, 4.19, 21.463], [5.773, 3.073, 21.756], [7.524, 0.406, 22.855], [2.27, 4.505, 23.283], [7.521, 6.92, 21.276], [2.174, 8.137, 19.584], [4.022, 1.669, 21.272], [7.523, 5.656, 22.855], [0.525, 1.668, 21.27], [9.273, 3.072, 21.756], [9.222, 2.8, 19.608], [5.774, 4.501, 23.285], [7.855, 2.619, 17.414], [4.022, 5.656, 22.857], [7.524, 1.668, 21.272], [7.418, 9.646, 15.08], [0.524, 5.656, 22.854], [9.273, 6.943, 23.229], [0.54, 1.346, 19.208], [4.023, 4.19, 21.468], [2.348, 2.808, 19.622], [9.273, 8.322, 21.76], [9.343, 5.522, 19.551], [4.026, 9.442, 21.465], [9.273, 1.692, 23.225], [0.545, 2.78, 17.796], [2.274, 8.323, 21.759], [5.818, 9.189, 17.84], [0.524, 0.407, 22.852], [7.81, 5.278, 17.55], [7.484, 6.627, 19.154], [1.86, 3.622, 15.81], [5.772, 9.75, 23.29], [0.384, 8.123, 17.854], [9.274, 4.503, 23.283], [2.511, 0.598, 16.163], [4.177, 1.42, 19.194], [0.585, 8.979, 13.448], [0.575, 6.699, 19.239], [5.774, 1.69, 23.223], [7.524, 4.19, 21.466], [5.77, 6.942, 23.231], [5.732, 4.247, 17.272], [1.212, 1.88, 13.952], [5.306, 8.107, 13.351], [2.992, 7.77, 13.789], [6.055, 10.216, 13.602], [6.192, 1.909, 13.308], [5.662, 5.656, 19.024], [3.894, 8.386, 17.691], [2.868, 2.725, 13.098], [6.429, 5.955, 12.979], [3.757, 2.622, 17.427], [0.285, 10.741, 17.398], [3.596, 5.406, 17.066], [10.181, 3.406, 13.098], [3.977, 6.827, 19.158], [7.54, 10.452, 17.493], [2.122, 6.014, 15.293], [4.856, 0.517, 17.179], [6.963, 3.578, 15.11], [8.781, 6.631, 12.756]]}, "notes_on_the_results": {"known_limit": "Where our DFT code holds a lanthanide's 4f shell in the core, it uses pslibrary's PAW files with an added f projector. That projector was set by agreement with VASP, so a repeat in VASP isn't wholly independent. "}, "run_times": ["melt and quench of 2 cells with the learned potential PET-MAD, 64 runs (164 atoms): 2,229 to 6,141 s each on 4 vCPUs (AMD EPYC, Intel Xeon).", "r²SCAN relaxation in our DFT code, 128 runs (164 atoms): 141 to 1,591 s each on 16 vCPUs (AMD EPYC, Intel Xeon).", "HSE06 single point in our DFT code, 4 runs (164 atoms): 401 to 1,098 s each on 16 vCPUs (AMD EPYC, Intel Xeon)."]}